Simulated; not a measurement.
{"material": "amorphous Al₇₈Ta₁₄Zr₈ oxide", "nominal_atomic_percent": {"Al": 29.1, "O": 62.69, "Ta": 5.22, "Zr": 2.99}, "how_its_cells_were_made": "The learned potential PET-MAD-S 1.6 cooled 6 melts of about 99 atoms (starting temperature 3000 to 3500 K) at 65 to 78 K/ps, with its pressure corrected to DFT's, to 45% of their starting temperature, and then to 300 K in a few ps. VASP, in r²SCAN+rVV10 without spin, then relaxed each glass's atoms and volume at 0 K. Springs kept the hot anions from pairing. So fast a quench leaves more disorder than a real glass has, and the composition may really crystallise or unmix.", "cell": "Number 6 of 6. One cell's values scatter about the glass's.", "atoms_in_the_cell": {"Al": 29, "O": 62, "Ta": 5, "Zr": 3}, "structure": {"method": "A learned potential's quench, last relaxed in r²SCAN+rVV10 by our DFT code.", "cubic_cell_side_angstrom": 10.396, "positions_angstrom": {"Al": [[5.52, 1.19, 8.98], [2.66, 0.14, 8.44], [4.33, 5.56, 6.79], [0.17, 7.96, 3.76], [7.97, 2.39, 9.44], [1.84, 4.07, 5.66], [6.78, 0.87, 6.59], [10.34, 9.43, 8.28], [7.58, 9.55, 8.67], [9.14, 6.88, 9.24], [6.76, 1.73, 3.94], [9.46, 0.56, 4.57], [5.72, 7.12, 1.64], [6.17, 4.19, 0.46], [4.24, 1.91, 6.04], [9.42, 4.11, 0.26], [3.33, 2.47, 0.28], [4.52, 9.23, 10.38], [5.04, 0.16, 3.13], [1.8, 7.35, 6.45], [4.07, 3.24, 2.68], [6.23, 3.77, 8.07], [5.97, 6.86, 9.07], [7.44, 9.16, 3.33], [8.93, 7.55, 6.32], [1.93, 7.76, 9.72], [10.26, 0.76, 10.26], [9.41, 4.51, 7.36], [8.29, 6.43, 1.91]], "O": [[4.34, 7.2, 2.66], [7.98, 1.08, 5.35], [7.36, 7.23, 5.52], [0.69, 4.23, 4.38], [2.86, 1.76, 1.82], [10.18, 4.23, 1.89], [5.42, 2.09, 7.38], [4.93, 4.54, 3.68], [0.63, 0.45, 1.38], [3.49, 4.46, 7.92], [2.04, 3.4, 9.99], [1.29, 9.34, 3.62], [6.35, 9.59, 7.1], [8.35, 5.54, 3.44], [8.94, 9.05, 7.25], [7.51, 7.75, 9.11], [9.09, 10.03, 9.61], [9.56, 1.97, 3.52], [8.03, 3.59, 8.09], [0.85, 4.13, 7.11], [9.99, 7.11, 2.34], [5.56, 1.08, 5.22], [5.83, 4.54, 6.54], [9.1, 6.28, 7.55], [0.18, 7.96, 9.31], [7.32, 3.35, 3.92], [3.14, 2.99, 5.32], [6.11, 2.69, 9.61], [4.53, 3.6, 0.96], [0.16, 7.39, 5.49], [4.28, 9.91, 1.6], [5.76, 9.06, 4.06], [9.65, 2.34, 10.0], [2.04, 6.71, 8.09], [0.57, 0.63, 5.47], [6.04, 5.13, 9.27], [3.21, 9.01, 9.16], [1.36, 9.09, 7.05], [10.24, 4.75, 9.16], [4.99, 6.38, 5.17], [2.74, 4.61, 2.68], [5.92, 10.01, 9.65], [9.09, 9.23, 4.02], [1.95, 6.08, 0.07], [6.98, 0.36, 2.83], [3.2, 0.61, 6.77], [3.17, 8.29, 5.58], [8.78, 4.36, 5.66], [1.79, 6.81, 3.47], [3.34, 0.17, 3.95], [5.18, 1.95, 3.02], [2.11, 8.66, 0.97], [5.01, 7.03, 7.6], [7.46, 1.02, 8.3], [5.1, 7.56, 0.07], [7.26, 7.9, 2.13], [6.53, 5.61, 1.52], [1.01, 0.38, 8.93], [7.81, 3.51, 0.56], [2.69, 5.71, 5.74], [8.92, 5.96, 0.33], [3.75, 1.22, 9.44]], "Ta": [[2.22, 10.19, 2.08], [2.13, 10.03, 5.38], [9.36, 3.8, 3.8], [1.81, 4.8, 8.8], [3.56, 6.01, 3.81]], "Zr": [[1.13, 5.72, 1.9], [5.49, 8.26, 5.88], [6.76, 5.13, 4.76]]}}, "density": {"method": "The volume that VASP's r²SCAN+rVV10 gave after the learned potential's quench.", "known_error": "It was 4% from the measured density (root mean square) in 45 oxide glasses and dense films.", "g_per_cm3": 4.36}, "thermal_conductivity": {"method": "Calculated by the harmonic theory of Allen and Feldman, in r²SCAN+rVV10 without spin, by our plane-wave PAW DFT code. That relaxed the cell's atoms again at its volume, to 0.003 eV/Å, and found its force constants by perturbation theory, at 500 eV and Γ. They were interpolated to 4×4×4 wavevectors, with the long-ranged forces of the Born charges. A mode's diffusivity sums its couplings to the others by the heat flux, and we gave that sum's delta function a Gaussian's standard deviation of 1.5 meV, which is four spacings of the lower half of the modes. The modes have Bose–Einstein statistics, and the structure is frozen at every temperature. Anharmonicity, the long free paths of sound waves, any electrons' heat and a film's interfaces are left out.", "known_error": "It usually reads low, and it failed its check on films. For about 55 bulk oxide glasses at room temperature, it gave a median 0.8 of the measured value, and 0.65 to 1.1 for eight in ten. About a quarter of those were measured as diffusivities, which we multiplied by our own heat capacities. For 19 oxide and nitride films the median was 0.8 too, but that range was 0.5 to 1.6, and it predicted the changes between one laboratory's films no better than assuming none. In–Zn and In–Ga–Zn oxides read 0.45 to 0.75, and no oxide of Hf or Zr could be checked. Other temperatures are nearly unchecked, and the cold values can be much lower still, as Si₃N₄'s was at 100 K.", "at_300_k_w_per_m_k": 1.13, "along_x_y_and_z_at_300_k_w_per_m_k": [1.2, 1.11, 1.07], "by_temperature_w_per_m_k": {"100 K": 0.437, "150 K": 0.681, "200 K": 0.873, "250 K": 1.02, "300 K": 1.13, "400 K": 1.27, "500 K": 1.35, "600 K": 1.4}}, "dielectric_response": {"method": "Perturbation theory in r²SCAN+rVV10 by our DFT code, on a shifted 2×2×2 mesh, with the ions' part from the harmonic modes at Γ. One soft mode can dominate that part in a cell.", "known_error": "These weren't themselves checked against measurements. In 356 oxide cells both constants were a median 2% above those of a method in VASP, whose static constant erred by about 25% against measured oxides. That one was 1.6 to 1.8 times too high for five of nine films with much La or Zr, and only 0.4 to 0.6 of the four highest measured constants, those of Nb₂O₅, SrTa₂O₆, LaLuO₃ and a bismuth borate.", "electronic_dielectric_constant": 3.23, "static_dielectric_constant": 10.9, "mean_born_charges_e": {"Al": 2.9, "O": -2.0, "Ta": 5.18, "Zr": 4.67}}, "run_times": ["r²SCAN+rVV10 relaxation, perturbation theory with a field and Allen–Feldman sums in our DFT code (99 atoms): 378 s on 16 vCPUs (AMD EPYC)."]}